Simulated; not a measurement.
{"material": "TiIr₃ on AlN(000-1)", "family": "contacts to nitride semiconductors", "design": {"semiconductor": "AlN", "face": "(000-1)", "contact": "TiIr3"}, "name": "TiIr₃ on AlN(000-1)", "semiconductor": "AlN", "semiconductor_face": "(000-1)", "contact": "TiIr3", "contact_structure": "relaxed from COD 1523588", "contact_space_group": "Pm-3m", "spin": "none, so any magnetic order is left out", "terminating_element": null, "segregated_element": null, "method": "Periodic cells of alternating semiconductor and contact, each with two interfaces and its own orientation of the contact, which takes the strain. The learned potential PET-MAD chose each cell's endings and arrangement. Our DFT code then relaxed all but the semiconductor's middle in r²SCAN (PAW, 480 eV). A barrier joins r²SCAN's Fermi level to the bulk's HSE06 band edges through the electrostatic potential in that middle, with spin–orbit coupling in the valence edge. It is the named face's, and the interface energy is the mean of that face's and the opposite one's. The interface energy is against the bulk semiconductor and the strained contact, whose strain energy is the learned potential's, at the chemical potentials given, which are in the middle of any range that is left free, and against the pure element for any added atoms. That with no reservoir has each cell at the potentials that favour it least, of those that the two crystals allow. A relaxation has settled once its forces are under 0.12 eV/Å and the next step promises under 0.03 eV, or once they are under 0.35 eV/Å and two steps have gained under 0.03 eV.", "check_against_measurements": {"summary": "This method failed its comparison with measurements on such contacts. Against published electron barriers of 13 contacts on GaN and AlN, it was 1.16 eV off (root mean square), though studies of n-type and p-type layers differ by more than that among themselves. Within one study, the difference between two contacts was 1.00 eV off, which is worse than the 0.42 eV of predicting none. AlGaN₂, BN, most compounds and interface energies are unchecked. That comparison came before the search was made to favour stoichiometric faces, and a rerun of most of its cases was still worse than predicting none. The calculated gaps of GaN and AlN are 3.15 and 5.61 eV, against a measured 3.43 (Liu et al., MRS Proceedings) and 6.02 (Physical Review B 82, 075208, 2010). So these values are this method's, and aren't known to be a real contact's.", "properties": {}}, "notes": ["with one cell, the barrier is that of the arrangement found, and another search could give a different one", "on this polar face the barrier is rough, as the potential's slope in the semiconductor's middle is followed in a straight line to the face", "every interface is clean and at 0 K; the search lets the outer 3 to 4 Å of each crystal mix, which for a reactive metal can take up most or all of the contact, as that may be only 11 Å thick", "the search is short and can miss the lowest arrangement, and the barriers have no image lowering or band bending", "the k-mesh is shifted to leave out the zone's centre, so states at a band's very edge aren't sampled; a negative barrier means that the Fermi level lies in the band, and its size is rough", "VASP supplied the band edges' small steps from the k-mesh to the true extrema, and the spin–orbit shift", "in choosing the cells, any more or less N than a stoichiometric face has was priced at whichever end of the semiconductor's range of chemical potentials favours it least", "the search could add or remove outer atoms, so the element that meets the contact needn't be the one that usually ends this face"], "electron_barrier_eV": 2.77, "hole_barrier_eV": 2.84, "hse06_band_gap_eV": 5.61, "interface_energy_J_per_m2": 2.07, "interface_energy_with_no_reservoir_J_per_m2": 2.91, "values_are": "means over the cells", "cells_without_a_result": 0, "barrier_standard_error_eV": 0.27, "barrier_standard_error_is": "from the 0.27 eV by which such a contact's cells usually scatter", "chemical_potentials_against_the_elements_eV": {"Al": -1.63, "N": -1.63, "Ti": -1.57, "Ir": -0.52}, "cells": [{"contact_face": "(111)", "contact_strains_percent": [-1.2, -1.2], "area_angstrom2": 25.1, "formula": "Al27Ir16N27Ti7", "electron_barrier_eV": 2.77, "hole_barrier_eV": 2.84, "interface_energy_J_per_m2": 2.07, "rough_electron_barrier_at_the_opposite_face_eV": 3.36, "k_mesh": [6, 6, 1], "largest_force_eV_per_angstrom": 0.059, "relaxation_settled": true, "thickest_mixed_layer_angstrom": 0.0, "contact_atoms": 23, "contact_atoms_over_3.6_angstrom_from_the_semiconductors": 16, "structure_from_the_learned_potential": {"lattice_angstrom": [[4.659, 2.69, 0.0], [-4.659, 2.69, 0.0], [3.708, 0.024, 36.101]], "species": ["Ti", "Ir", "Ir", "Ir", "Ti", "Ir", "Ir", "Ir", "Al", "Al", "Al", "N", "N", "N", "Al", "Al", "Al", "N", "N", "N", "Al", "Al", "Al", "N", "N", "N", "Al", "Al", "Al", "N", "N", "N", "Al", "Al", "Al", "N", "N", "N", "Al", "Al", "Al", "N", "N", "N", "Al", "Al", "Al", "N", "N", "N", "Al", "Al", "Al", "N", "N", "N", "Al", "Al", "Al", "N", "N", "N", "Ti", "Ir", "Ti", "Ir", "Ir", "Ir", "Ti", "Ti", "Ir", "Ir", "Ir", "Ti", "Ir", "Ir", "Ir"], "cartesian_positions_angstrom": [[-3.105, 3.575, -14.954], [1.556, 3.559, -14.977], [-0.757, 4.924, -14.984], [-0.783, 2.241, -14.981], [3.109, 3.58, -12.813], [0.817, 2.214, -12.747], [-3.882, 2.272, -12.744], [-1.581, 3.555, -12.745], [-4.605, 2.673, -10.289], [1.512, 2.652, -10.288], [-1.566, 2.743, -10.285], [3.106, 3.585, -9.791], [-0.0, 3.586, -9.633], [-3.106, 3.586, -9.595], [-1.554, 0.896, -7.796], [-0.001, 3.587, -7.745], [1.552, 0.897, -7.724], [-1.55, 2.674, -7.175], [4.643, 2.694, -7.175], [1.563, 2.701, -7.175], [-1.55, 2.683, -5.27], [-0.007, 0.002, -5.27], [1.558, 2.695, -5.27], [1.553, 0.896, -4.69], [-1.554, 0.896, -4.675], [0.0, 3.586, -4.686], [1.553, 0.897, -2.781], [-1.553, 0.897, -2.781], [0.0, 3.586, -2.781], [-1.553, 2.69, -2.193], [0.0, 0.0, -2.193], [1.553, 2.69, -2.193], [-1.553, 2.69, -0.294], [0.0, 0.0, -0.294], [1.553, 2.69, -0.294], [1.553, 0.897, 0.294], [-1.553, 0.897, 0.294], [0.0, 3.586, 0.294], [1.553, 0.897, 2.193], [-1.553, 0.897, 2.193], [0.0, 3.586, 2.193], [-1.553, 2.69, 2.781], [0.0, 0.0, 2.781], [1.553, 2.69, 2.781], [-1.552, 2.69, 4.675], [0.001, -0.001, 4.676], [1.554, 2.69, 4.675], [1.554, 0.897, 5.277], [-1.553, 0.896, 5.276], [0.0, 3.585, 5.28], [1.554, 0.898, 7.167], [3.105, 3.587, 7.165], [-0.0, 3.585, 7.172], [0.0, 0.004, 7.769], [-1.557, 2.686, 7.776], [1.557, 2.689, 7.779], [0.01, 5.368, 9.652], [-1.544, 2.687, 9.666], [1.561, 2.694, 9.667], [0.021, 3.585, 10.192], [1.54, 0.9, 10.268], [3.113, 3.579, 10.278], [-1.18, 0.931, 12.258], [-0.459, 3.572, 12.247], [-2.84, 3.596, 12.261], [2.92, 2.233, 14.349], [-1.742, 2.279, 14.368], [0.516, 0.909, 14.379], [0.666, 3.598, 14.511], [-2.525, 3.602, 16.681], [2.177, 3.599, 16.636], [-0.169, 4.937, 16.658], [-0.166, 2.258, 16.661], [-0.944, 0.909, 18.872], [-0.944, 3.608, 18.887], [1.377, 2.249, 18.888], [-3.263, 2.247, 18.887]]}, "structure_relaxed_in_r2scan": {"lattice_angstrom": [[4.659, 2.69, 0.0], [-4.659, 2.69, 0.0], [3.707, -0.005, 36.059]], "species": ["Ti", "Ir", "Ir", "Ir", "Ti", "Ir", "Ir", "Ir", "Al", "Al", "Al", "N", "N", "N", "Al", "Al", "Al", "N", "N", "N", "Al", "Al", "Al", "N", "N", "N", "Al", "Al", "Al", "N", "N", "N", "Al", "Al", "Al", "N", "N", "N", "Al", "Al", "Al", "N", "N", "N", "Al", "Al", "Al", "N", "N", "N", "Al", "Al", "Al", "N", "N", "N", "Al", "Al", "Al", "N", "N", "N", "Ti", "Ir", "Ti", "Ir", "Ir", "Ir", "Ti", "Ti", "Ir", "Ir", "Ir", "Ti", "Ir", "Ir", "Ir"], "cartesian_positions_angstrom": [[-3.123, 3.594, -14.971], [1.536, 3.584, -14.967], [-0.78, 4.946, -14.96], [-0.798, 2.251, -14.959], [3.109, 3.596, -12.824], [0.807, 2.24, -12.741], [-3.904, 2.288, -12.739], [-1.6, 3.567, -12.747], [-4.612, 2.674, -10.285], [1.518, 2.655, -10.288], [-1.564, 2.734, -10.288], [3.106, 3.585, -9.763], [-0.001, 3.585, -9.638], [-3.105, 3.585, -9.598], [-1.552, 0.896, -7.803], [-0.0, 3.585, -7.751], [1.554, 0.896, -7.732], [-1.549, 2.675, -7.168], [4.646, 2.692, -7.17], [1.564, 2.699, -7.17], [-1.551, 2.682, -5.271], [-0.006, 0.001, -5.272], [1.558, 2.694, -5.272], [1.553, 0.896, -4.685], [-1.552, 0.896, -4.671], [0.0, 3.586, -4.681], [1.553, 0.897, -2.781], [-1.553, 0.897, -2.781], [0.0, 3.586, -2.781], [-1.553, 2.69, -2.193], [0.0, 0.0, -2.193], [1.553, 2.69, -2.193], [-1.553, 2.69, -0.294], [0.0, 0.0, -0.294], [1.553, 2.69, -0.294], [1.553, 0.897, 0.294], [-1.553, 0.897, 0.294], [0.0, 3.586, 0.294], [1.553, 0.897, 2.193], [-1.553, 0.897, 2.193], [0.0, 3.586, 2.193], [-1.553, 2.69, 2.781], [0.0, 0.0, 2.781], [1.553, 2.69, 2.781], [-1.551, 2.69, 4.679], [0.001, -0.0, 4.68], [1.554, 2.69, 4.679], [1.555, 0.897, 5.27], [-1.552, 0.898, 5.27], [0.001, 3.586, 5.276], [1.556, 0.898, 7.167], [3.108, 3.588, 7.167], [0.002, 3.585, 7.177], [0.003, 0.006, 7.756], [-1.556, 2.688, 7.766], [1.562, 2.688, 7.762], [0.013, 5.371, 9.654], [-1.543, 2.689, 9.672], [1.564, 2.688, 9.663], [0.026, 3.587, 10.178], [1.542, 0.902, 10.261], [3.114, 3.582, 10.258], [-1.179, 0.911, 12.235], [-0.488, 3.646, 12.212], [-2.834, 3.578, 12.267], [2.876, 2.245, 14.312], [-1.771, 2.253, 14.311], [0.487, 0.888, 14.348], [0.599, 3.578, 14.511], [-2.535, 3.592, 16.63], [2.151, 3.591, 16.623], [-0.188, 4.933, 16.64], [-0.186, 2.246, 16.636], [-0.966, 0.901, 18.867], [-0.97, 3.595, 18.864], [1.36, 2.244, 18.863], [-3.289, 2.24, 18.86]]}}], "notes_on_the_results": {"notes": ["the search could add or remove atoms at the chemical potentials given, as if from a reservoir, and the interface energy includes what that gained; had the two crystals been their only source, with pure elements left over, the same cells would give 2.91 J/m², or less if those elements reacted in turn"]}, "run_times": ["structure search with the learned potential PET-MAD, 2 runs (77 to 137 atoms): 404 to 916 s each on 16 vCPUs (AMD EPYC, Intel Xeon).", "r²SCAN relaxation in our DFT code (77 atoms): 158 s on 16 vCPUs (Intel Xeon).", "r²SCAN single point in our DFT code (77 atoms): 142 s on 16 vCPUs (AMD EPYC)."]}